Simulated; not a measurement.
{"formula": "KYTeS", "space_group": "R3m", "property": "refractive index and optical absorption", "method": {"name": "r²SCAN+rVV10 by independent particles, moved to HSE06's gap, without excitons, local fields, phonons or spin–orbit coupling", "program": "dft", "known_error": "In our tests on 54 crystals with direct gaps over 1.2 eV, it missed the refractive index measured below the gap by 3% on average, while Abbe numbers were about a quarter too high, and absorption near the edge was often only half the measured."}, "notes": ["If p, d or f levels of Te form a band edge, spin–orbit coupling mixes them, which can shrink the spread between polarisations.", "The onsets share the error of HSE06's gap. In our tests on 150 semiconductors to which it gave 1 to 4 eV, HSE06 missed the measured gap by 0.3 eV on average, and was up to about 1 eV too narrow in ionic ones.", "Coordinates of k are in the reciprocal axes of the conventional cell.", "The remaining notes are on the crystal's structure and ground state.", "The gap in r²SCAN+rVV10 is typically 20 to 30% too narrow, by our tests.", "With spin–orbit coupling a gap in r²SCAN+rVV10 is usually too narrow, so it needn't be nearer the real one than the gap without."], "caution": "Some of these results are doubtful; see the notes after them.", "values": {"refractive_index_at_long_wavelengths": 2.36, "electronic_permittivity": 5.59, "refractive_index_at_589_nm": 2.58, "refractive_index_at_589_nm_by_polarisation": {"across c": 2.67, "along c": 2.41}, "birefringence_at_long_wavelengths": 0.144, "birefringence_at_589_nm": 0.26, "abbe_number": null, "onset_of_direct_absorption_at_1_per_μm_eV": 2.94, "onset_above_band_gap_eV": 0.95, "onset_of_direct_absorption_at_10_per_μm_eV": 3.0, "direct_absorption_at_589_nm_per_μm": 0, "efficiency_of_an_ideal_solar_cell_0.5_μm_thick_by_direct_absorption_percent": 3.3}, "structure": {"cell": {"a": 4.226, "c": 23.196}, "sites": [["K", "3a", 0, 0, 0], ["Y", "3a", 0, 0, 0.4839], ["Te", "3a", 0, 0, 0.2299], ["S", "3a", 0, 0, 0.758]], "relaxed_in": "r²SCAN+rVV10", "starting_structure": "a calculated one from the Open Quantum Materials Database"}, "ground_state": {"method": "r²SCAN+rVV10", "program": "dft", "energy_above_hull_meV_per_atom": 39, "magnetic_order": "none"}, "notes_on_the_results": {"notes": ["Every transition is moved up by 0.49 eV, which makes the least direct gap 2.94 eV, as in HSE06. The band gap in HSE06 is 1.99 eV, and without phonons nothing is absorbed between the two.", "The transition across r²SCAN+rVV10's least direct gap, at the zone-boundary point k = (0, 0.5, 1), is allowed: its Kane energy 2|p|²/m is 1.71 eV, as a mean over polarisations (2.6 across c and 0.00 along c).", "Some polarisation reaches 1 per μm at 2.94 eV, and at 3.25 eV all of them do, a spread of 0.31 eV. By axis, it is first reached at 2.94 eV across c and 3.25 eV along c.", "Up to 10 eV, the mean ε₂, smoothed by 0.1 eV, has peaks of 8.0 at 3.3 eV, 8.2 at 6.5 eV and 7.2 at 7.2 eV.", "The mean index rises by 0.2444 from 656 to 486 nm, for an Abbe number of 6.5, which doesn't count, since with phonons the crystal would absorb some of that light across its indirect gap.", "Sunlight (AM1.5G) offers 14.9 mA/cm² above the band gap of 1.99 eV, of which a film 500 nm thick on a mirror, with no reflection at its front, absorbs 2.2 by direct transitions. With only the radiative loss of a perfect absorber with that gap, a film's efficiency would be 3.3%. With so indirect a gap a real film also absorbs with a phonon's help, as silicon does, and could be far more efficient.", "Spin–orbit coupling, which is left out, narrows the least direct gap by 0.08 eV, and may move the onsets by as much."]}, "run_times": {"this_property": ["HSE06 single point with band energies (4 atoms, 100 k-points, bands at 2 k-points): 14 s on 16 vCPUs (Intel Xeon).", "r²SCAN+rVV10 single point with independent-particle optics (4 atoms, 196 k-points, 48 bands, k·p interpolation between the k-points): 27 s on 4 vCPUs (Intel Xeon).", "r²SCAN+rVV10 single point with independent-particle optics (4 atoms, 196 k-points, 1 k-point for the optics, 14 empty bands): 22 s on 4 vCPUs (Intel Xeon).", "Together these used 7.0 vCPU-minutes."]}}